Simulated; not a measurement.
{"formula": "FePdBr6", "space_group": "C2/m", "property": "refractive index and optical absorption", "method": {"name": "r²SCAN+U+rVV10 by independent particles, moved to HSE06's gap, without excitons, local fields, phonons or spin–orbit coupling", "program": "dft", "known_error": "We have no test on magnets, and in our tests on 54 other crystals with direct gaps over 1.2 eV, it missed the refractive index measured below the gap by 3% on average."}, "notes": ["HSE06 can hold up moments and open a false gap in a compound that is really a metal, as many with one d electron or a mixed valence are.", "The onsets share the error of HSE06's gap. In our tests on 44 magnetic insulators of 3d metals, HSE06 missed the measured gap, mostly an edge of absorption, by 0.7 eV on average, and was usually too wide.", "The remaining notes are on the crystal's structure and ground state.", "r²SCAN+U+rVV10 can choose the wrong magnetic order, or give one to a crystal that really has none."], "caution": "Some of these results are doubtful; see the notes after them.", "values": {"refractive_index_at_long_wavelengths": 3.03, "electronic_permittivity": 9.36, "refractive_index_at_589_nm": 3.57, "refractive_index_at_589_nm_by_polarisation": {"at 34° from a": 3.9, "at 54° from c": 3.18, "along b": 3.64}, "birefringence_at_long_wavelengths": 0.988, "birefringence_at_589_nm": 0.721, "abbe_number": null, "onset_of_direct_absorption_at_1_per_μm_eV": 1.22, "onset_above_band_gap_eV": 0.17, "onset_of_direct_absorption_at_10_per_μm_eV": 1.68, "direct_absorption_at_589_nm_per_μm": 50, "efficiency_of_an_ideal_solar_cell_0.5_μm_thick_by_direct_absorption_percent": 26.8}, "structure": {"cell": {"a": 6.345, "b": 10.977, "c": 6.362, "beta": 109.68}, "sites": [["Fe", "2a", 0, 0, 0], ["Pd", "2d", 0, 0.5, 0.5], ["Br", "4i", 0.2406, 0, 0.7564], ["Br", "8j", 0.2408, 0.3418, 0.7445]], "relaxed_in": "r²SCAN+U+rVV10 (U = 2.5 eV on Fe)", "starting_structure": "a calculated one from the Alexandria database"}, "ground_state": {"method": "r²SCAN+U+rVV10", "program": "dft", "energy_above_hull_meV_per_atom": 62, "magnetic_order": "antiferromagnetic"}, "notes_on_the_results": {"notes": ["Every transition is moved up by 0.71 eV, which makes the least direct gap 1.12 eV, as in HSE06. The band gap in HSE06 is 1.05 eV, and without phonons nothing is absorbed between the two.", "The transition across r²SCAN+U+rVV10's least direct gap is forbidden or nearly so: its Kane energy 2|p|²/m is under 0.01 eV. The first transition at that point whose mean Kane energy is 1 eV or more lies 0.80 eV higher.", "Some polarisation reaches 1 per μm at 1.21 eV, and at 1.35 eV all of them do, a spread of 0.14 eV. The first polarisation lies nearly perpendicular to the bc plane and the last along b, 90° apart.", "Up to 8 eV, the mean ε₂, smoothed by 0.1 eV, has a peak of 18 at 2.0 eV.", "Light of 589 nm lies above the direct gap, so the index there is the real part of a complex one, which we haven't tested and which can change fast with the wavelength. The mean index doesn't rise from 656 nm to 486, where it is 4.62 and 2.37, so it has no Abbe number.", "The mean indices, the absorption, its onsets and the efficiency are from n and k averaged over the three principal polarisations, whose permittivities are the eigenvalues of the complex tensor. The electronic permittivity is the mean of those eigenvalues in the static limit, and so needn't be the mean index squared. At 589 nm the three polarisations have indices of 3.18, 3.64 and 3.91, and coefficients 4πk/λ of 18, 25 and 106 per μm. The onsets that are given for single polarisations are for linear ones, which needn't be these. Where the polarisations differ much, a real film or powder can be far from their mean, depending on its grains' size and orientation. Strong transitions at lower photon energies push at least one polarisation's ε₁ near or below zero there. Local fields and those transitions' lifetimes would move and weaken that resonance, so the values at this wavelength are only rough.", "Sunlight (AM1.5G) offers 45.7 mA/cm² above the band gap of 1.05 eV, of which a film 500 nm thick on a mirror, with no reflection at its front, absorbs 38.7 by direct transitions. With only the radiative loss of a perfect absorber with that gap, a film's efficiency would be 26.8%. That is as uncertain as the absorption near the edge.", "The shift exceeds the gap that it corrects, so the strength of the absorption near the edge is uncertain. Where that absorption is strong, the index is uncertain too, even at long wavelengths. In a magnet one shift for all transitions is crude, and those within an ion's own shell, which colour many such crystals, are missing. Local fields would lower the index and the absorption most for light polarised perpendicular to its layers. In our tests on four layered semiconductors, that index less the one within the layers was 0.2 to 0.6 too high, so a large birefringence may be half the real one, and a small one many times too small or of the wrong sign.", "The remaining notes are on the crystal's structure and ground state.", "The crystal has moments on Pd, which has no U, and in our tests on such compounds the gap in r²SCAN+U+rVV10 was typically a third of HSE06's."]}, "run_times": {"this_property": ["HSE06 single point with band energies (16 atoms, 18 k-points, bands at 9 k-points, spin-polarised): 43 s on 16 vCPUs (Intel Xeon).", "r²SCAN+U+rVV10 single point with independent-particle optics (16 atoms, 96 k-points, 172 bands, k·p interpolation between the k-points, spin-polarised): 3.0 min on 16 vCPUs (Intel Xeon).", "r²SCAN+U+rVV10 single point with independent-particle optics (16 atoms, 96 k-points, 1 k-point for the optics, 41 empty bands, spin-polarised): 51 s on 16 vCPUs (Intel Xeon).", "Together these used 73 vCPU-minutes."]}}